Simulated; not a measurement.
{"material": "amorphous SiO₂/largely crystalline HfO₂ with an oxide layer of 75% Th and 25% Mo", "family": "dipole layers between amorphous silica and largely crystalline hafnia", "design": {"dopant": "Mo", "codopant": "Th", "share": 75}, "added_cations_1e14_per_cm2": {"Mo": 1.81, "Th": 5.44}, "method": "Learned potentials made this structure. NEP89 quenched the two films, and PET-MAD relaxed them, and then, with every mass set to 25 u, melted the middle of the stack at 5000 K, held it at 3200 K for 4.5 ps, cooled it to 1400 K in 9 ps and then to 100 K, and relaxed it. r²SCAN at 500 eV (PAW, Γ point, dipole correction) then relaxed it for up to 12 steps, towards 0.12 eV/Å. Atoms tagged 0 stayed where the potentials put them, and those tagged 2 moved as one body. The undoped stacks' and crystalline oxides' values were calculated beforehand in the DFT code, with the same PAW files. A threshold shift is the vacuum step of a blank, which is the same stack with a layer of HfO₂, less this stack's.", "check_against_measurements": "This method missed its check: for six elements, differences between mean shifts were 0.32 V off, where 0.25 was allowed and predicting no change gives 0.44. That supports a large change's direction, and not its size. The other quantities are unchecked. No measured shift was compared for Mo. No measured shift was compared for Th.", "limits": "There is no silicon channel, gate metal or fixed charge, and the layer was put at the interface by hand. The potentials have no explicit long-range electrostatics. PET-MAD's energies favour large dipoles more than r²SCAN's do, so it probably exaggerates differences between layers. The slab's free faces can set its gap. The melt's height is fixed by an assumed volume for each oxide, which the added thickness mostly repeats.", "note": "This is one small glass. Its step scatters from glass to glass by 0.6 to 1.2 V, depending on the layer, so only the mean of many is a prediction. A state's shares are as the DFT code divides it among the atoms, and another division would give other shares.", "zero_of_the_shifts": "The blank only adds HfO₂ to HfO₂, which should shift nothing, yet its vacuum step lies 0.26 ± 0.05 V from that of the stack with no layer, for an unknown cause. So the zero of these shifts is unsure by about that much, and those from the blank were mostly more negative than the measured ones.", "threshold_shift_of_all_cells_V": {"mean": -0.302, "standard_error": 0.068, "cells": 125, "mean_from_the_stack_with_no_layer": -0.033}, "r2SCAN": {"vacuum_step_hafnia_less_silica_eV": -1.479, "slab_gap_eV": 1.961, "highest_filled_state_shares": {"O": 0.95, "Si": 0.0, "Hf": 0.05, "Th": 0.0, "Mo": 0.0}, "lowest_empty_state_shares": {"O": 0.38, "Si": 0.0, "Hf": 0.03, "Th": 0.02, "Mo": 0.58}, "threshold_shift_V": -0.224, "largest_force_left_eV_per_angstrom": 0.083, "dopants": {"Mo": {"effective_coordination_number": 4.29, "oxygen_bond_angstrom": 1.823, "share_of_its_oxygens_on_Si": 0.0, "share_of_its_oxygens_on_Hf": 0.56}, "Th": {"effective_coordination_number": 4.96, "oxygen_bond_angstrom": 2.282, "share_of_its_oxygens_on_Si": 0.43, "share_of_its_oxygens_on_Hf": 0.46}}, "Si_O_Si_bridges": 42, "oxygens_on_one_Si": 12, "O_O_bonds": 0}, "structure_from_the_learned_potentials": {"cell_angstrom": [10.5, 10.5, 30.0], "elements": "O O O O O Si Si Si Si O Si Si O O O O O O O O Si Si O O Si Si O O O O Si O O Si Si O O Si O O Si Si Si Si O Si O O O O O O Si Si O O O Si O O O O O Si O O O O O Si O O Hf O Hf Hf Hf Hf O O O O O O O O O O O Hf O O O O O O O O O O O O O O Hf Hf Hf O O O O O Hf Hf Hf O O O O O Hf Hf Hf Hf Hf Hf O Hf O Hf Hf O O O O O Hf Hf O O Hf O O O Th O O Th O O O O O Th O Th O O Mo Th O O O O Mo O O Th O O", "tags": "01101001111001001110010101100011110000111111101110000111000000000011100122111121112121122122212112121221121221212121121212212222112211112122211211111111111111111111111111", "positions_angstrom": [[1.5, 6.109, 8.605], [0.211, 1.697, 11.518], [1.037, 8.902, 14.632], [9.453, 1.032, 5.278], [9.708, 7.158, 12.408], [4.208, 8.184, 6.283], [9.647, 2.476, 6.073], [2.509, 4.297, 12.364], [10.406, 8.324, 11.537], [3.451, 9.526, 10.407], [8.709, 4.208, 9.245], [3.072, 6.487, 8.472], [7.533, 4.379, 7.974], [3.898, 7.807, 12.319], [8.498, 3.562, 5.659], [2.8, 2.696, 7.597], [1.968, 1.685, 9.711], [10.115, 3.333, 9.529], [9.358, 5.687, 9.396], [9.347, 2.106, 7.636], [7.524, 4.675, 6.388], [0.619, 2.991, 15.826], [7.769, 8.031, 7.717], [1.633, 3.946, 11.029], [6.704, 9.218, 7.747], [0.016, 6.719, 8.923], [6.198, 3.101, 12.57], [3.265, 4.152, 5.513], [8.193, 6.123, 6.003], [9.105, 8.671, 5.477], [0.861, 2.694, 10.388], [5.42, 7.237, 17.199], [9.142, 0.561, 9.758], [7.666, 3.056, 11.947], [9.963, 10.041, 5.789], [0.976, 9.902, 5.27], [5.645, 8.907, 6.562], [2.952, 1.328, 8.462], [5.365, 0.49, 11.265], [7.572, 5.067, 14.944], [4.431, 6.53, 11.428], [2.969, 9.062, 11.893], [9.43, 0.729, 11.328], [8.564, 3.845, 14.618], [1.602, 5.135, 13.369], [2.338, 2.895, 6.04], [8.178, 1.506, 11.999], [3.8, 6.674, 9.924], [6.038, 6.51, 11.694], [3.351, 7.867, 7.636], [0.69, 3.065, 5.908], [9.98, 10.101, 7.412], [4.397, 5.188, 6.151], [4.862, 10.231, 9.936], [5.907, 9.218, 9.199], [8.087, 2.401, 15.147], [5.934, 4.643, 5.948], [2.359, 10.478, 5.885], [3.961, 5.355, 7.719], [3.424, 9.337, 5.463], [2.252, 0.192, 7.517], [2.692, 1.472, 5.29], [4.458, 0.77, 8.725], [8.807, 7.499, 6.61], [10.143, 7.243, 7.473], [4.354, 6.725, 5.536], [10.447, 7.948, 9.964], [8.611, 3.991, 12.941], [7.759, 3.745, 10.479], [9.003, 0.622, 8.193], [7.481, 0.161, 7.763], [1.459, 8.496, 11.924], [4.005, 4.969, 24.301], [5.155, 3.218, 24.726], [8.523, 8.484, 20.682], [3.569, 1.268, 17.297], [0.772, 6.719, 19.196], [5.588, 10.084, 19.544], [10.405, 3.228, 24.73], [1.934, 8.556, 18.859], [0.727, 1.654, 14.913], [0.149, 6.84, 17.088], [2.713, 3.226, 24.677], [6.886, 10.212, 21.126], [5.475, 4.97, 22.912], [1.553, 2.961, 20.942], [4.781, 2.976, 17.361], [5.474, 8.471, 22.91], [10.401, 10.227, 24.725], [1.978, 0.072, 14.821], [7.96, 10.225, 24.675], [8.002, 8.475, 22.718], [5.476, 1.473, 22.907], [7.38, 3.356, 18.053], [2.71, 10.223, 24.672], [7.156, 8.628, 19.046], [3.835, 5.143, 11.988], [2.754, 1.478, 22.718], [2.368, 5.666, 18.55], [2.752, 8.477, 22.713], [6.078, 7.726, 14.553], [5.152, 10.222, 24.722], [5.15, 6.72, 24.725], [2.816, 6.5, 15.594], [2.882, 8.576, 20.64], [1.34, 10.228, 23.2], [0.319, 2.97, 19.333], [8.003, 4.974, 22.72], [10.401, 6.724, 24.726], [8.924, 7.39, 14.948], [7.958, 6.728, 24.676], [1.968, 1.513, 18.8], [6.594, 3.222, 23.2], [2.879, 1.391, 20.67], [1.344, 3.228, 23.202], [3.979, 9.218, 15.299], [6.883, 9.696, 16.217], [8.005, 1.477, 22.719], [4.585, 1.767, 19.496], [7.962, 3.225, 24.677], [6.066, 6.793, 19.223], [4.003, 8.471, 24.298], [9.253, 8.474, 24.303], [8.588, 5.16, 20.516], [6.59, 6.721, 23.201], [9.256, 4.974, 24.304], [2.709, 6.726, 24.669], [4.008, 1.471, 24.301], [6.939, 6.649, 21.04], [8.353, 1.213, 20.66], [6.591, 10.223, 23.2], [0.224, 8.477, 22.913], [7.91, 6.042, 18.732], [9.214, 3.115, 20.628], [1.728, 6.954, 20.995], [1.622, 10.285, 20.893], [9.257, 1.477, 24.305], [0.69, 10.113, 18.441], [0.226, 1.48, 22.914], [2.754, 4.972, 22.716], [1.338, 6.726, 23.197], [2.055, 3.531, 16.332], [6.572, 3.214, 20.723], [0.224, 4.976, 22.911], [8.708, 7.786, 17.081], [9.719, 9.975, 16.984], [10.127, 4.13, 15.109], [8.37, 1.246, 17.02], [1.949, 0.008, 16.852], [3.036, 10.314, 12.958], [4.134, 10.267, 20.912], [9.421, 10.156, 21.107], [9.792, 1.138, 19.095], [4.745, 1.558, 13.136], [7.051, 1.063, 18.964], [7.645, 6.528, 13.228], [9.906, 8.474, 19.062], [10.281, 2.657, 17.209], [5.916, 3.164, 18.979], [0.808, 6.748, 14.686], [3.094, 2.871, 12.905], [9.621, 6.761, 20.901], [9.615, 9.722, 11.874], [5.244, 4.9, 19.03], [5.452, 8.609, 15.942], [4.729, 10.224, 17.695], [3.733, 1.279, 15.294], [3.589, 5.129, 16.944], [10.302, 4.896, 19.271], [4.68, 8.11, 19.813]]}, "structure_after_r2SCAN": {"cell_angstrom": [10.5, 10.5, 30.0], "elements": "O O O O O Si Si Si Si O Si Si O O O O O O O O Si Si O O Si Si O O O O Si O O Si Si O O Si O O Si Si Si Si O Si O O O O O O Si Si O O O Si O O O O O Si O O O O O Si O O Hf O Hf Hf Hf Hf O O O O O O O O O O O Hf O O O O O O O O O O O O O O Hf Hf Hf O O O O O Hf Hf Hf O O O O O Hf Hf Hf Hf Hf Hf O Hf O Hf Hf O O O O O Hf Hf O O Hf O O O Th O O Th O O O O O Th O Th O O Mo Th O O O O Mo O O Th O O", "tags": "01101001111001001110010101100011110000111111101110000111000000000011100122111121112121122122212112121221121221212121121212212222112211112122211211111111111111111111111111", "positions_angstrom": [[1.5, 6.109, 8.605], [0.21, 1.822, 11.492], [1.013, 8.799, 14.507], [9.453, 1.032, 5.278], [9.699, 7.165, 12.349], [4.208, 8.184, 6.283], [9.647, 2.476, 6.073], [2.535, 4.28, 12.309], [10.472, 8.302, 11.512], [3.411, 9.5, 10.331], [8.736, 4.208, 9.219], [3.072, 6.487, 8.472], [7.533, 4.379, 7.974], [4.047, 7.852, 12.251], [8.498, 3.562, 5.659], [2.8, 2.696, 7.597], [1.963, 1.658, 9.704], [10.189, 3.394, 9.443], [9.342, 5.704, 9.399], [9.347, 2.106, 7.636], [7.524, 4.675, 6.388], [0.598, 2.827, 15.771], [7.769, 8.031, 7.717], [1.762, 3.971, 10.905], [6.704, 9.218, 7.747], [0.017, 6.723, 8.92], [6.198, 3.026, 12.502], [3.265, 4.152, 5.513], [8.193, 6.123, 6.003], [9.105, 8.671, 5.477], [0.901, 2.746, 10.326], [5.381, 7.049, 17.114], [9.178, 0.562, 9.757], [7.68, 2.974, 11.917], [9.963, 10.041, 5.789], [0.976, 9.902, 5.27], [5.645, 8.907, 6.562], [2.952, 1.328, 8.462], [5.369, 0.394, 11.245], [7.583, 4.968, 14.97], [4.488, 6.513, 11.396], [2.996, 8.999, 11.822], [9.514, 0.751, 11.315], [8.548, 3.738, 14.612], [1.52, 5.029, 13.282], [2.338, 2.895, 6.04], [8.214, 1.432, 12.007], [3.8, 6.645, 9.924], [6.097, 6.436, 11.592], [3.351, 7.867, 7.636], [0.69, 3.065, 5.908], [9.98, 10.101, 7.412], [4.397, 5.188, 6.151], [4.841, 10.187, 9.897], [5.893, 9.179, 9.181], [8.049, 2.286, 15.098], [5.934, 4.643, 5.948], [2.359, 10.478, 5.885], [3.961, 5.355, 7.719], [3.424, 9.337, 5.463], [2.252, 0.192, 7.517], [2.692, 1.472, 5.29], [4.458, 0.77, 8.725], [8.807, 7.499, 6.61], [10.143, 7.243, 7.473], [4.354, 6.725, 5.536], [10.446, 7.979, 9.929], [8.598, 3.918, 12.934], [7.828, 3.654, 10.451], [9.003, 0.622, 8.193], [7.481, 0.161, 7.763], [1.548, 8.29, 11.866], [3.985, 4.753, 24.204], [5.135, 3.002, 24.629], [8.504, 8.268, 20.59], [3.526, 1.1, 17.222], [0.76, 6.479, 19.092], [5.556, 9.871, 19.443], [10.385, 3.012, 24.633], [1.904, 8.354, 18.753], [0.68, 1.509, 14.829], [0.125, 6.643, 16.999], [2.693, 3.009, 24.579], [6.852, 10.009, 21.024], [5.456, 4.753, 22.815], [1.517, 2.748, 20.865], [4.805, 2.775, 17.266], [5.454, 8.255, 22.812], [10.382, 10.01, 24.628], [1.944, -0.058, 14.738], [7.94, 10.009, 24.578], [7.982, 8.259, 22.621], [5.456, 1.256, 22.81], [7.377, 3.168, 17.998], [2.69, 10.006, 24.575], [7.109, 8.414, 18.969], [3.85, 5.193, 12.064], [2.734, 1.261, 22.62], [2.337, 5.42, 18.465], [2.732, 8.26, 22.616], [6.08, 7.57, 14.503], [5.132, 10.005, 24.625], [5.13, 6.503, 24.627], [2.839, 6.328, 15.528], [2.842, 8.37, 20.536], [1.32, 10.011, 23.102], [0.28, 2.762, 19.26], [7.983, 4.757, 22.623], [10.381, 6.508, 24.629], [8.954, 7.252, 14.871], [7.938, 6.512, 24.578], [1.931, 1.31, 18.722], [6.574, 3.005, 23.103], [2.846, 1.186, 20.576], [1.324, 3.012, 23.104], [3.948, 9.061, 15.2], [6.852, 9.526, 16.16], [7.985, 1.261, 22.622], [4.546, 1.596, 19.411], [7.942, 3.009, 24.58], [6.026, 6.585, 19.154], [3.983, 8.254, 24.201], [9.233, 8.258, 24.206], [8.548, 4.943, 20.422], [6.57, 6.505, 23.104], [9.236, 4.758, 24.207], [2.689, 6.51, 24.571], [3.988, 1.255, 24.204], [6.889, 6.413, 20.952], [8.32, 1.004, 20.564], [6.571, 10.006, 23.103], [0.204, 8.26, 22.816], [7.866, 5.854, 18.636], [9.182, 2.903, 20.552], [1.698, 6.747, 20.893], [1.593, 10.075, 20.802], [9.237, 1.26, 24.207], [0.652, 9.906, 18.358], [0.206, 1.264, 22.816], [2.734, 4.755, 22.618], [1.319, 6.509, 23.1], [2.05, 3.326, 16.284], [6.547, 3.021, 20.645], [0.204, 4.759, 22.814], [8.66, 7.564, 17.006], [9.675, 9.764, 16.923], [10.122, 3.99, 15.077], [8.341, 1.045, 16.925], [1.912, -0.159, 16.767], [2.988, 10.266, 12.867], [4.099, 10.06, 20.796], [9.391, 9.944, 21.01], [9.748, 0.932, 19.004], [4.713, 1.479, 13.071], [7.007, 0.873, 18.866], [7.675, 6.413, 13.168], [9.869, 8.239, 18.979], [10.255, 2.464, 17.138], [5.898, 2.966, 18.905], [0.818, 6.636, 14.633], [3.114, 2.862, 12.863], [9.57, 6.534, 20.844], [9.845, 9.774, 11.872], [5.199, 4.686, 18.944], [5.402, 8.446, 15.874], [4.68, 10.042, 17.603], [3.713, 1.131, 15.229], [3.597, 4.936, 16.856], [10.256, 4.682, 19.185], [4.634, 7.895, 19.714]]}, "run_times": ["melt and quench of 2 cells with the learned potential PET-MAD, 64 runs (170 atoms): 2,316 to 6,025 s each on 4 vCPUs (AMD EPYC, Intel Xeon).", "r²SCAN relaxation, 127 runs (170 atoms): 137 to 1,621 s each on 16 vCPUs (AMD EPYC, Intel Xeon).", "HSE06 single point, 4 runs (170 atoms): 528 to 2,302 s each on 16 vCPUs (AMD EPYC, Intel Xeon)."]}